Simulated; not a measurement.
{"formula": "Ba2IrPdGe", "space_group": "P4/nmm", "property": "orbital make-up of the electronic states", "method": {"name": "r²SCAN, with Löwdin's projections of the states", "program": "our DFT code", "known_error": "In our tests on 61 crystals, our DFT code and VASP agreed within 0.05 eV on a centre and 1 point on a share nine times in ten, but another choice of orbitals often changes a share by 10 to 60% of itself, and typically moves a centre by 0.1 eV, or by 0.3 for an early metal's d and 0.7 for a metal's p."}, "notes": ["Our DFT code projects the states on free atoms' orbitals, made orthogonal by Löwdin's method, and our own script averages over energy, so counts and shares are approximate.", "A shell's centre is the mean energy of the middle 80% of its filled states, over all its element's atoms, and its marks are the means around their 10% and 90% points. Its count includes its share of the bonds, so a formally empty shell has one too.", "Energies are from the Fermi level, and states are counted down to −12 eV, or −17 for Ba 5p, Ge 4s and Ge 4p. A shell may have gaps between its marks, so its centre is a mean and needn't be a level. Weight in a distant band can pull a mark far out, and the centre too.", "Densities of states are of both spins, and are converged to about 5%, except beside narrow peaks and in dips. Those at the Fermi level are averaged over about 0.1 eV, so beside a steep edge they take in its tail.", "The rest of the states lies in shells that aren't named, such as most elements' outer s, or in no orbital, as between the atoms. Most metals' empty p shells aren't projected on, so their neighbours' counts and shares take in part of that weight.", "The empty d shell of Ba is projected on for the shares, and not for the counts.", "The d shell of Ba is wide enough to take in part of the neighbours' states, so its weight at the Fermi level can be too high.", "These states are calculated without spin–orbit coupling, which would split Ba 5p and Ir 5d."], "structure": {"origin_choice": 2, "cell": {"a": 4.336, "c": 15.532}, "sites": [["Ba", "2c", 0.25, 0.25, 0.1757], ["Ba", "2c", 0.25, 0.25, 0.5968], ["Ir", "2a", 0.75, 0.25, 0], ["Pd", "2c", 0.25, 0.25, 0.3827], ["Ge", "2c", 0.25, 0.25, 0.9194]], "relaxed_in": "r²SCAN", "starting_structure": "a calculated one from the Alexandria database"}, "values": {"filled_shells": {"Ba 5p": {"electrons_per_atom": 6.0, "centre_eV": -13.96, "lower_mark_eV": -14.3, "upper_mark_eV": -13.5}, "Ir 5d": {"electrons_per_atom": 8.2, "centre_eV": -3.1, "lower_mark_eV": -5.3, "upper_mark_eV": -1.5}, "Pd 4d": {"electrons_per_atom": 9.7, "centre_eV": -2.85, "lower_mark_eV": -3.2, "upper_mark_eV": -2.6}, "Ge 4s": {"electrons_per_atom": 1.6, "centre_eV": -9.09, "lower_mark_eV": -10.6, "upper_mark_eV": -3.2}, "Ge 4p": {"electrons_per_atom": 3.2, "centre_eV": -3.47, "lower_mark_eV": -6.3, "upper_mark_eV": -1.0}}, "states_at_the_fermi_level_per_eV_per_atom": 0.31, "mean_states_per_eV_per_atom_in_ranges_from_the_fermi_level": {"−1.5 to 0 eV": 0.39, "−0.3 to 0 eV": 0.34, "0 to 0.3 eV": 0.47, "0 to 1.5 eV": 0.69}, "shares_at_the_fermi_level_percent": {"Ba 5d": 57, "Ir 5d": 12, "Ge 4p": 10, "Pd 4d": 2, "Ge 4s": 1, "the rest": 19}, "states_at_the_fermi_level_per_eV_per_atom_of_its_element": {"Ba 5d": 0.44, "Ir 5d": 0.19, "Pd 4d": 0.03, "Ge 4s": 0.016, "Ge 4p": 0.15}}, "ground_state": {"method": "r²SCAN", "program": "our DFT code", "energy_above_hull_meV_per_atom": 49, "magnetic_order": "none"}, "notes_on_the_results": {"notes": ["Within 1.5 eV of the Fermi level the density of states, per eV and atom and averaged over about 0.1 eV, is highest (1.02) at +0.65 eV. Within 1.5 eV of the Fermi level it is lowest (0.12) at −0.65 eV."]}, "run_times": {"this_property": ["Our DFT code, r²SCAN single point with density of states, 2 runs (10 atoms, 192 k-points, 1,125-point k-mesh for the density of states): 17 to 36 s each on 16 vCPUs.", "Of these, the runs added for the analysis of the shells (methods run: r²SCAN) used 4.5 vCPU-minutes.", "Of these, the runs added for the analysis of the Fermi level (methods run: r²SCAN) used 9.6 vCPU-minutes.", "A calculation may also rest on runs that weren't added for it."]}}